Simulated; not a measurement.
{"formula": "NdSI", "space_group": "R-3m", "property": "electric field gradients and quadrupole couplings", "method": {"name": "r²SCAN+rVV10", "program": "our DFT code", "known_error": "In our tests on 74 crystals, 83 quadrupole couplings of various elements lay typically 10% from the measured ones, and within 25% four times in five, though small ones can be far off."}, "notes": ["The gradients are for atoms at rest. Vzz is the tensor's principal value of largest size. A coupling is the size of eQVzz/h, for the isotope's tabulated quadrupole moment Q (Stone, IAEA, INDC(NDS)-0833, 2021).", "Spin–orbit coupling is left out, which can move the gradients at and beside I. In our tests it moved some heavy elements' by next to nothing, and Bi's in Bi₂Se₃ by over half.", "Any hyperfine field from the 4f moments of Nd is left out.", "The remaining notes are on the crystal's structure and ground state.", "Nd is calculated as trivalent, with its 4f electrons held in the core, so their moment and levels are left out. Its PAW file is pslibrary's, regenerated with an added f projector that was set by agreement with VASP.", "The gap in r²SCAN+rVV10 is usually too narrow, but the 4f levels that are left out, above all Pr's and Tb's, can really lie inside a wide gap, and make the real one narrower still.", "With spin–orbit coupling a gap in r²SCAN+rVV10 is usually too narrow, so it needn't be nearer the real one than the gap without.", "The ground state's values with spin–orbit coupling are our DFT code's without it, plus the changes that VASP finds in r²SCAN, since our DFT code can't add it with our PAW files that hold 4f electrons in the core."], "caution": "The crystal's structure or ground state is in some doubt; see the notes after the results.", "structure": {"cell": {"a": 4.624, "c": 32.799}, "sites": [["Nd", "6c", 0, 0, 0.1115], ["S", "6c", 0, 0, 0.1985], ["I", "6c", 0, 0, 0.3837]], "relaxed_in": "r²SCAN+rVV10", "starting_structure": "a guess, made by putting other elements into another crystal's structure, and relaxing or resizing it with learned potentials"}, "values": {"sites": {"Nd": {"Vzz_1e21_V_per_m2": null}, "S": {"Vzz_1e21_V_per_m2": -0.8, "asymmetry": 0.0, "isotope": "33S", "quadrupole_coupling_size_MHz": 1.34, "highest_NQR_line_MHz": 0.672}, "I": {"Vzz_1e21_V_per_m2": -2.9, "asymmetry": 0.0, "Vzz_axis": "along c", "isotope": "127I", "quadrupole_coupling_size_MHz": 48.2, "highest_NQR_line_MHz": 14.5}}}, "ground_state": {"method": "r²SCAN+rVV10", "program": "our DFT code", "energy_above_hull_meV_per_atom": 0, "magnetic_order_without_4f_moments": "none"}, "notes_on_the_results": {"notes": ["In 10²¹ V/m², Vzz comes out as +4.19 (asymmetry 0.00) at Nd. That isn't given as a value, since the 4f electrons are frozen as a round shell, which leaves out their own gradient.", "By Löwdin's projections, I's p orbital along the axis of Vzz holds 1.80 electrons, and the two across it 1.78 each on average. These counts move charge from anions to cations, so they compare only between sites with like neighbours, and to about 0.03 electron. In our tests an imbalance of under 0.2 electron followed the gradient poorly.", "The remaining notes are on the crystal's structure and ground state.", "The ground state's band edges weren't searched for again with spin–orbit coupling, so its gap with that may be too wide."]}, "run_times": {"this_property": ["Our DFT code, r²SCAN+rVV10 single point with electric field gradients (6 atoms, 242 k-points): 20 s on 4 vCPUs (Intel Xeon).", "Our DFT code, r²SCAN+rVV10 single point (6 atoms, 242 k-points): 28 s on 4 vCPUs (Intel Xeon).", "Together these used 3.2 vCPU-minutes."]}}